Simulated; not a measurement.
{"formula": "Ru2AuAl3", "space_group": "Cmmm", "property": "optical response and colour of a metal", "method": {"name": "r²SCAN", "program": "dft", "known_error": "In our tests on 21 metals, its reflectance near 633 nm missed the measured one by 4 percentage points in the median, but by 19 to 28 in copper, TiN and AuAl₂, and in an earlier test by 38 in VN."}, "notes": ["The spectrum is that of independent particles, without local fields or spin–orbit coupling. The free electrons' damping isn't calculated, but taken as 0.1 eV. The transitions between bands are smeared by 0.1 eV, and their lifetimes, which would smooth peaks and dips, are left out.", "A reflectance is a flat surface's at normal incidence, and the colour is that of its mirror reflection in daylight. They and ε are means over polarisations. The film is free-standing and has that mean ε, and the sunlight is AM1.5G. The sphere is far smaller than the wavelength, and a value for a range is a mean over photon energy. The dip is the lowest clear local minimum from 390 to 750 nm, and its place is only rough.", "The lowest plasmon is taken as the first energy at which ε₁ rises through zero with an ε₂ under 2, or under 5 if that zero is sharp. The strongest peak of energy loss can lie far higher. Over 8 eV ε₁ often grazes zero, so the plasmon can be many eV wide, and another zero could have counted. Its energy hasn't been tested against measurement."], "caution": "The crystal's structure or ground state is in some doubt; see the notes after the results.", "structure": {"cell": {"a": 4.208, "b": 12.739, "c": 3.108}, "sites": [["Ru", "4i", 0, 0.3397, 0], ["Au", "2a", 0, 0, 0], ["Al", "2c", 0.5, 0, 0.5], ["Al", "4j", 0, 0.179, 0.5]], "relaxed_in": "r²SCAN", "starting_structure": "a guess, made by putting other elements into another crystal's structure, and relaxing or resizing it with learned potentials"}, "values": {"unscreened_plasma_energy_of_free_electrons_eV": 4.2, "least_unscreened_plasma_energy_over_polarisations_eV": 3.86, "polarisation_of_plasmon_and_onset": "along a", "lowest_plasmon_eV": 19.0, "interband_onset_eV": null, "reflectance_percent": {"450 nm": 42, "550 nm": 48, "633 nm": 52, "650 nm": 51}, "permittivity_at_633_nm": {"ε1": 4.5, "ε2": 20}, "dip_in_reflectance": {"wavelength_nm": 400, "reflectance_percent": 39}, "interband_ε2": {"0.5 eV": 14, "0.75 eV": 19, "1 eV": 23, "1.25 eV": 20, "1.5 eV": 18, "2 eV": 20, "3 eV": 11, "5 eV": 7.4}, "colour_CIELAB": {"L*": 75, "a*": 1, "b*": 7, "C*": 7}, "sunlight_absorbed_by_an_opaque_piece_percent": 50, "daylight_through_a_10_nm_film_percent": 27, "width_of_hyperbolic_range_eV": 0.0, "absorption_of_a_small_sphere_in_water_um2_per_um3": {"400 to 700 nm": 16, "700 to 1350 nm": 5.6}, "mean_interband_ε2_from_800_to_2500_nm": 19}, "ground_state": {"method": "r²SCAN", "program": "dft", "energy_above_hull_meV_per_atom": 0, "magnetic_order": "none"}, "notes_on_the_results": {"notes": ["The DFT code found the electrons' ground state again for the spectrum, with its own PAW datasets, at the structure that an earlier build had relaxed. The spectrum's ε₁ includes, at each photon energy, the part from the empty bands above those that are summed, and from the atoms' cores where their datasets allow that.", "The free electrons' plasma energy is 4.20 eV (4.5 along a, 4.3 along b and 3.9 along c). The plasmon is given for light polarised along a, where the crystal conducts best. That polarisation's ε₁ first rises through zero at 1.29 eV, but with an ε₂ of 23 that is too damped to count as a plasmon. The lowest zero that is sharp, or has little loss, is the plasmon at 19.00 eV.", "Up to 8 eV, the mean ε₂ of the transitions between bands has local peaks of 23 at 1.0 eV and 9.4 at 5.7 eV. For light polarised along a, the ε₂ of the transitions between bands is already over 1 at 0.3 eV, the lowest energy that is looked at, so no onset is given. A clear window, in which it stays under 1 just above the plasmon, is looked for only where the plasmon lies under 5 eV.", "At 633 nm, depending on the polarisation, it reflects 53% along a, 50% along b and 53% along c, a contrast of 2 points by the unrounded values.", "The absorption of a small sphere of it in water has no strong, clear peak between 0.5 and 5 eV, but rises to 40 μm² per μm³ by 5 eV. The sphere's plasmon needs ε₁ near −3.5 and a small ε₂.", "From 0.74 eV to 1.28 eV, ε₁ is negative for one polarisation and positive for another, and that is the widest of several such stretches. But to count as hyperbolic it has to be larger in size than ε₂ in both, and no such range is 0.05 eV wide. Within that stretch it comes nearest at 0.79 eV, where ε is −3.4 + 28i along a, 2.3 + 29i along b and 2.2 + 13i along c.", "The remaining notes are on the crystal's structure and ground state.", "Learned potentials relaxed some other structures of this formula and put them higher, and DFT didn't calculate them, so one may still be lower."]}, "run_times": {"this_property": ["r²SCAN single point with independent-particle optics (6 atoms, 720 k-points, 38 empty bands, k·p interpolation between 360 of the k-points): 43 s on 16 vCPUs (Intel Xeon)."]}}